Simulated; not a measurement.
{"formula": "Ba4Sb2O9", "space_group": "P6_3/m", "property": "large polarons", "method": {"name": "r²SCAN, by Fröhlich's model and Feynman's solution of it, from the band masses, the Born charges and the vibrations at Γ", "program": "dft", "known_error": "In our tests on six simple semiconductors and halides, the electrons' coupling lay within 20% of the value that follows from measurements in five (listed by Devreese, arXiv:cond-mat/0004497) and was half of it in CuCl (whose measured phonon we took from memory), and holes, edges of d or f bands and compounds of Pb, Bi or Po weren't tested."}, "notes": ["Spin–orbit coupling is left out. Where an edge is made of the levels of Sb, other than s levels, it can change that carrier's mass severalfold, and the other values change with the mass.", "Masses are in electron masses, at the polar phonons' energy from each band edge, and α is the Fröhlich coupling. The model leaves out short-range forces, which can trap a carrier whatever its α.", "Here k is in the reciprocal vectors of the cell that is given.", "The remaining notes are on the crystal's structure and ground state.", "The gap in r²SCAN is typically 20 to 30% too narrow, by our tests."], "values": {"electron_frohlich_coupling": 2.64, "electron_polaron_binding_meV": 121, "electron_polaron_mass_m_e": 0.74, "hole_frohlich_coupling": 9.87, "hole_polaron_binding_meV": null, "hole_polaron_mass_m_e": null, "mean_longitudinal_polar_phonon_meV": 44}, "structure": {"cell": {"a": 6.102, "c": 16.468}, "sites": [["Ba", "2a", 0, 0, 0.25], ["Ba", "2b", 0, 0, 0], ["Ba", "4f", "1/3", "2/3", 0.1258], ["Sb", "4f", "1/3", "2/3", 0.6613], ["O", "6h", 0.4785, 0.0497, 0.25], ["O", "12i", 0.1104, 0.3529, 0.6072]], "relaxed_in": "r²SCAN", "starting_structure": "a guess, made by putting other elements into another crystal's structure, and relaxing or resizing it with learned potentials"}, "ground_state": {"method": "r²SCAN", "program": "dft", "energy_above_hull_meV_per_atom": 0, "magnetic_order": "none"}, "notes_on_the_results": {"notes": ["ε∞ is 3.50 and ε₀ is 15.0, and 1/ε∞ − 1/ε₀, as a mean over directions, is 0.219. The longitudinal polar modes that screen most lie between 20 and 88 meV. One mean stands for them only roughly.", "Electrons, at Γ: the conductivity mass is 0.43, and α uses ⟨√m⟩² = 0.43. Summed over the polar modes, α is 2.64, and with a mean phonon of 44 meV the length √(ħ/2mω) is 14.1 Å. The polaron is bound by 121 meV, and its mass is 0.74.", "Holes, at L: the conductivity mass is 3.4, and α uses ⟨√m⟩² = 5.7, over 2 bands. Summed over the polar modes, α is 9.87, and with a mean phonon of 43 meV the length √(ħ/2mω) is 3.9 Å. The polaron is bound by 572 meV, and its mass is 2500. With the band's anisotropy, the coupling is taken to add to the polaron's mass as α = 14.77 would in a round band. The bands' mixing, which is left out, would make the polaron heavier. By direction and band, the masses run from about 1.3 to 92 or more, so one mass stands for them only roughly. The polaron's binding and mass count as no value, since so strongly coupled a carrier may well trap itself and hop, which a large polaron's model doesn't describe. Another valley at a point near k = (0.18, 0.03, 0), 0.05 eV further from the gap, is left out."]}, "run_times": {"this_property": ["r²SCAN DFPT Γ-point phonons, permittivity and Born charges with their ground state (30 atoms, 32 k-points, further k-points of its own for the field's response): 92 s on 16 vCPUs (AMD EPYC).", "r²SCAN single point with band energies, 4 runs (30 atoms, 32 k-points): from 9 s (bands at 14 k-points) to 30 s (bands at 91 k-points) on 16 vCPUs (AMD EPYC), summing to 71 s.", "r²SCAN single point with band energies (30 atoms, 32 k-points, bands at 1 k-point): 19 s on 4 vCPUs (AMD EPYC).", "Together these used 45 vCPU-minutes."]}}